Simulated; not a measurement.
{"formula": "Cs3Yb(SO4)3", "space_group": "Cc", "property": "Bader charges", "method": {"name": "r²SCAN, with Bader's analysis of the density", "program": "our DFT code", "known_error": "In our tests on over 100 crystals, our DFT code's and VASP's mean charges of an element differed by 0.01 e in the median, and by about 0.3 e at most, in perchlorates, where our DFT code's match a calculation with all the electrons."}, "notes": ["A Bader charge is not an oxidation state: in a salt it's usually smaller, and in an alloy it also counts how the atoms share the space.", "Our own script averages the atoms' charges, and gives any maximum of the density on a bond between two like atoms of a non-metal or metalloid to those atoms.", "The values leave out spin–orbit coupling.", "The remaining notes are on the crystal's structure and ground state.", "r²SCAN binds trivalent Yb too weakly, by about 0.6 eV for each Yb atom beyond its usual error, and divalent YbCl₂ by 0.4, in our tests against measurement. It also puts Yb's filled 4f levels too high, which narrows the gap of a compound of divalent Yb or closes it.", "Beside the open 4f shell of trivalent Ce, Eu or Yb, the gap in r²SCAN usually opens at the 4f levels, and was 4 to 8 times too narrow in our tests on five oxides.", "With spin–orbit coupling a gap in r²SCAN is usually too narrow, so it needn't be nearer the real one than the gap without.", "r²SCAN can choose the wrong magnetic order, or give one to a crystal that really has none."], "caution": "Some of these results are doubtful; see the notes after them.", "values": {"mean_charges_e": null}, "structure": {"cell": {"a": 11.281, "b": 16.191, "c": 9.538, "beta": 124.26}, "sites": [["Cs", "4a", 0, 0.0674, 0], ["Cs", "4a", 0.0869, 0.2364, 0.3932], ["Cs", "4a", 0.2842, 0.3047, 0.0227], ["Yb", "4a", 0.4546, 0.0006, 0.1895], ["S", "4a", 0.2173, 0.4416, 0.6044], ["S", "4a", 0.2396, 0.1023, 0.7931], ["S", "4a", 0.41, 0.1597, 0.4043], ["O", "4a", 0.083, 0.1088, 0.6927], ["O", "4a", 0.109, 0.4269, 0.4184], ["O", "4a", 0.1352, 0.4559, 0.6828], ["O", "4a", 0.2611, 0.1705, 0.2613], ["O", "4a", 0.2799, 0.0355, 0.718], ["O", "4a", 0.2921, 0.0756, 0.9696], ["O", "4a", 0.3037, 0.4857, 0.1285], ["O", "4a", 0.3049, 0.3672, 0.6784], ["O", "4a", 0.3076, 0.1801, 0.7985], ["O", "4a", 0.4143, 0.1133, 0.5432], ["O", "4a", 0.4844, 0.2386, 0.4705], ["O", "4a", 0.4895, 0.1089, 0.3509]], "relaxed_in": "r²SCAN", "starting_structure": "a calculated one from the Materials Project"}, "ground_state": {"method": "r²SCAN", "program": "our DFT code", "energy_above_hull_meV_per_atom": 0, "magnetic_order": "antiferromagnetic", "kind_of_order_is_decided_in_this_method": false}, "notes_on_the_results": {"notes": ["A run for this analysis departs from the ground state's: a moment differs by 1.85 μB. So one of the two isn't converged, or they are in different states. For that reason its figures, which follow, don't count as the crystal's values.", "Bader charges, in e, as each element's mean: Cs +0.92, Yb +2.29, S +4.08 and O −1.44.", "The atoms' regions have mean volumes, in Å³, of: Cs 37.3, Yb 12.5, S 3.5 and O 17.5. They leave out 4% of the cell, where the density is under 0.001 electrons per bohr³.", "The remaining notes are on the crystal's structure and ground state.", "The crystal's relaxation began in space group R3c with 38 atoms in the primitive cell, and didn't keep that symmetry.", "The magnetic order is undecided, since the lowest states are too close to rank with confidence.", "The gap depends on the order: in r²SCAN and on the same k-points, another state, with a net moment of 1.0 μB per formula unit, has a gap that is 0.06 eV narrower.", "The ground state's band edges weren't searched for again with spin–orbit coupling, so its gap with that may be too wide."]}, "run_times": {"this_property": ["Our DFT code, r²SCAN single point with Bader charges, with its SCF unconverged (38 atoms, 60 k-points, spin-polarised): 15 min on 16 vCPUs (AMD EPYC).", "Our DFT code, r²SCAN single point with Bader charges (38 atoms, 60 k-points, spin-polarised): 11 min on 32 vCPUs (AMD EPYC).", "Together these used 9.7 vCPU-hours."]}}